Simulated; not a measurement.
{"formula": "La2O3", "space_group": "P-3m1", "property": "a dopant's or impurity's charge states, levels and formation energy", "of": {"defect": "interstitial H"}, "series": ["Guests between the atoms in La2O3 (P-3m1)", "H between the atoms in different crystals"], "results": {"r²SCAN": {"method": {"name": "r²SCAN supercell at one k-point, searched from several starting structures in PBEsol, corrected for its size, and set against HSE06's band edges, with the energies of the states that are stable or nearly so from a larger supercell of 120 atoms", "program": "VASP 6.6.1 for the supercells and the alignment of the band edges, and our DFT code for the host's permittivities, gap in HSE06 and competing phases, with our own scripts for the search, the relaxations and the size correction", "known_error": "As it's run here, 10 levels of interstitial hydrogen were 0.07 eV from measured ones on average, or 25% of their mean depth, and mostly too deep. The tests of the method as it's run here weren't blind: the calculation, and our rules for which values count, were refined after results on those cases had been seen, though nothing was fitted to them. With earlier builds and no larger supercell, a blind test passed our mark on hydrogen in eight semiconductors, whose depths were 0.07 eV from measured ones on average (17% of the mean depth). In wide gaps hydrogen came out deep where a shallow state is also seen. Formation energies were checked only for 8 interstitial 3d metals in Si, and were 0.43 eV (16%) from measured ones on average, and mostly too low.", "formation_energies": "They are VASP's, all lowered by 0.04 eV, which is our DFT code's difference from it on single points at a charge of +1, each with its own elements. That is because VASP's PAW files here are lighter."}, "values": {"host_band_gap_in_HSE06_eV": 5.28, "stable_charges": [1, -1], "further_charges_may_be_stable": true, "transition_levels": [{"charges": "+1/-1", "above_valence_band_eV": 3.21, "below_conduction_band_eV": 2.07}], "formation_energy_with_fermi_level_at_valence_band_top_eV": {"+1": -1.76, "-1": 4.66}, "formation_energy_with_fermi_level_in_mid_gap_eV": 0.88, "growth_for_these_energies": {"favours_the_defect": "most", "chemical_potentials_from_elements_at_0_K_eV": {"H": -0.71}, "in_equilibrium_with": ["H₂ gas at 1000 K and 1 bar"]}}, "bader_charges": {"method": "Bader's partition of r²SCAN's density in our DFT code, on VASP's structures and spins, in units of e. They are usually much smaller than formal charges.", "by_the_cell's_charge": {"+1": {"guest": 0.52, "nearest_neighbours": [{"element": "O", "count": 1, "mean_charge": -1.33, "in_the_perfect_crystal": -1.44}]}, "−1": {"guest": -0.61, "nearest_neighbours": [{"element": "La", "count": 6, "mean_charge": 2.07, "in_the_perfect_crystal": 2.09}, {"element": "O", "count": 8, "mean_charge": -1.38, "in_the_perfect_crystal": -1.39}]}}}, "second_code": {"method": "Our DFT code repeated the stable states in r²SCAN as single points on VASP's structures and spins, with its own PAW files and its own energies of the elements. It then searched each for a lower electronic state, with the spin free and the atoms held. The structures, the band edges, any change in a larger supercell and any hydrogen-like estimate are taken from the first calculation, so those aren't checked.", "formation_energy_from_the_elements_in_mid_gap": {"VASP_eV": 0.2, "dft_eV": 0.17, "difference_as_percent": -18.1}, "search_by_charge": {"+1": "It found no state more than 0.05 eV lower.", "−1": "It found no state more than 0.05 eV lower."}}}, "HSE06": {"method": {"name": "HSE06 supercell at one k-point, with the atoms relaxed from where r²SCAN left them after a search in PBEsol, and corrected for its size, with r²SCAN's changes of energy in a larger supercell of 120 atoms", "program": "Our DFT code, after the semilocal runs in VASP 6.6.1, with our own scripts for the search, the relaxations and the size correction", "known_error": "As it's run here, 10 levels of interstitial hydrogen were 0.06 eV from measured ones on average, or 23% of their mean depth. The tests of the method as it's run here weren't blind: the calculation, and our rules for which values count, were refined after results on those cases had been seen, though nothing was fitted to them. With an earlier build of VASP, no larger supercell and the atoms held, a blind test passed our mark on hydrogen in eight semiconductors, whose depths were 0.09 eV from measured ones on average (20% of the mean depth). In wide gaps hydrogen came out deep where a shallow state is also seen."}, "values": {"host_band_gap_eV": 5.23, "stable_charges": null, "transition_levels": [{"charges": "+1/-1", "above_valence_band_eV": null, "below_conduction_band_eV": null}]}, "second_code": {"method": "For a random sample, VASP repeated this study in HSE06 with its own PAW files, from the same structures of r²SCAN's, which it relaxed. It shares the host's gap, the step from the supercell's k-point to the valence-band top, the permittivity and r²SCAN's changes in a larger supercell. It tried only the spins that r²SCAN had, and made no search for a lower state.", "formation_energy_from_the_elements_in_mid_gap": {"dft_eV": 0.0, "VASP_eV": 0.04}, "result": "Neither code has a settled deep level."}}, "DD-RSH-CAM": {"method": {"name": "DD-RSH-CAM supercell at one k-point, with the atoms relaxed from where r²SCAN left them after a search in PBEsol, and corrected for its size, with r²SCAN's changes of energy in a larger supercell of 120 atoms", "program": "Our DFT code, after the semilocal runs in VASP 6.6.1, with our own scripts for the search, the relaxations and the size correction", "known_error": "As it's run here, 10 levels of interstitial hydrogen were 0.18 eV from measured ones on average, or 67% of their mean depth, and mostly too deep. We count that as a miss. The tests of the method as it's run here weren't blind: the calculation, and our rules for which values count, were refined after results on those cases had been seen, though nothing was fitted to them. With an earlier build of VASP, no larger supercell and the atoms held, a blind test passed our mark on hydrogen in eight semiconductors, whose depths were 0.13 eV from measured ones on average (29% of the mean depth). In wide gaps hydrogen came out deep where a shallow state is also seen."}, "values": {"host_band_gap_eV": 6.23, "stable_charges": null, "transition_levels": [{"charges": "+1/-1", "above_valence_band_eV": null, "below_conduction_band_eV": null}]}, "second_code": {"method": "For a random sample, VASP repeated this study in DD-RSH-CAM with its own PAW files, from the same structures of r²SCAN's, which it relaxed. It shares the host's gap, the step from the supercell's k-point to the valence-band top, the permittivity and r²SCAN's changes in a larger supercell. It tried only the spins that r²SCAN had, and made no search for a lower state.", "result": "Neither code has a settled deep level."}}}, "agreement": "This defect has settled charges or levels only in r²SCAN, so no other functional confirms them.", "formation_energy_from_the_elements_in_mid_gap": {"about": "The guest comes from its element at 0 K, and any atom that it replaces returns to its own, so no compound limits their chemical potentials. The Fermi level is in the middle of HSE06's gap, and each method has its own lowest charge there. The elements have r²SCAN's structures and magnetic orders in each method, but for weak moments and moves worth under 0.05 eV, and any change that r²SCAN found in a larger supercell is added in each. Unless it's noted otherwise, the r²SCAN and rev-vdW-DF2 values are VASP's, shifted by our DFT code's difference from it on single points in r²SCAN. The HSE06 value comes from the same code and supercells as its levels, with no dispersion forces. The rev-vdW-DF2 value comes from single points in VASP on r²SCAN's structures and spins, at each charge within 0.5 eV of the lowest in r²SCAN. HSE06's and rev-vdW-DF2's formation energies haven't been checked against measurements.", "r²SCAN": {"program": "VASP, shifted towards our DFT code", "charge": 1, "energy_eV": 0.17}, "HSE06": {"program": "our DFT code", "charge": 1, "energy_eV": 0.0, "by_charge_with_fermi_level_at_valence_band_top_eV": {"+1": -2.61}}, "rev-vdW-DF2": {"program": "VASP, shifted towards our DFT code", "charge": 1, "energy_eV": 0.36}, "agreement": {"on_the_sign": "too near zero to tell", "spread_eV": 0.36, "spread_as_percent_of_the_mean_size": 204}}, "explaining_quantities": {"about": "These are for the first supercell, and the charges that came out stable, except those whose energy is only an estimate. Each functional relaxes from the last one's structure, and stops once it's predicted to gain under 8 meV more (16 in r²SCAN, after its first step), so distances may be a few hundredths of an Å off its own minimum, or still the last one's. One k-point can split bonds that should be equal, by as much as 6% for a soft centre in a narrow gap, and so a splitting of that size doesn't show a real distortion. A guest's move off its site may be false too. Orbitals are Kohn–Sham ones at the supercell's one k-point, which misses the band edges, and count from that functional's own valence-band top with no correction for the cell's charge, so they aren't transition levels. The nearest atoms needn't all be bonded.", "host_band_edges_on_r²SCAN's_structure_with_the_mean_potentials_aligned": {"r²SCAN": {"valence_band_top_eV": 0.0, "conduction_band_bottom_eV": 4.24}, "HSE06": {"valence_band_top_eV": -0.69, "conduction_band_bottom_eV": 4.59}}, "host_static_permittivity_in_r²SCAN_principal_values": [26.0, 26.0, 26.7], "r²SCAN": {"moments_and_shares": "within VASP's atomic spheres", "by_charge": {"+1": {"nearest_atoms_Å": {"O": [0.98, 1.9], "La": [2.4, 2.42]}, "largest_move_of_a_host_atom_Å": 0.33, "the_cell's_moment_μB": 0, "highest_filled_orbital": {"eV": -0.09, "percent_on_the_guest": 0}, "lowest_empty_orbital": {"eV": 4.31, "percent_on_the_guest": 0}}, "-1": {"nearest_atoms_Å": {"O": [2.56, 2.56, 2.56, 2.57, 2.57, 2.57], "La": [2.64, 2.64, 2.64, 2.66, 2.66, 2.67]}, "largest_move_of_a_host_atom_Å": 0.13, "the_cell's_moment_μB": 0, "highest_filled_orbital": {"eV": 0.74, "percent_on_the_guest": 26}, "lowest_empty_orbital": {"eV": 4.41, "percent_on_the_guest": 0}}}}, "HSE06": {"moments_and_shares": "Hirshfeld's and Voronoi's, in our DFT code", "by_charge": {"+1": {"is_settled": false, "nearest_atoms_Å": {"O": [0.97, 1.93], "La": [2.41, 2.42]}, "largest_move_of_a_host_atom_Å": 0.33, "the_cell's_moment_μB": 0, "highest_filled_orbital": {"eV": -0.09, "percent_on_the_guest": 0}, "lowest_empty_orbital": {"eV": 5.38, "percent_on_the_guest": 0}}, "-1": {"is_settled": false, "nearest_atoms_Å": {"O": [2.56, 2.56, 2.56, 2.56, 2.56, 2.56], "La": [2.64, 2.64, 2.64, 2.65, 2.66, 2.66]}, "largest_move_of_a_host_atom_Å": 0.12, "the_cell's_moment_μB": 0, "highest_filled_orbital": {"eV": 0.88, "percent_on_the_guest": 46}, "lowest_empty_orbital": {"eV": 5.48, "percent_on_the_guest": 0}}}}, "DD-RSH-CAM": {"moments_and_shares": "Hirshfeld's and Voronoi's, in our DFT code", "by_charge": {"+1": {"is_settled": false, "nearest_atoms_Å": {"O": [0.96, 1.93], "La": [2.41, 2.43]}, "largest_move_of_a_host_atom_Å": 0.33, "the_cell's_moment_μB": 0, "highest_filled_orbital": {"eV": -0.1, "percent_on_the_guest": 0}, "lowest_empty_orbital": {"eV": 6.41, "percent_on_the_guest": 1}}, "-1": {"is_settled": false, "nearest_atoms_Å": {"O": [2.55, 2.56, 2.56, 2.56, 2.56, 2.56], "La": [2.64, 2.64, 2.64, 2.65, 2.65, 2.66]}, "largest_move_of_a_host_atom_Å": 0.12, "the_cell's_moment_μB": 0, "highest_filled_orbital": {"eV": 1.02, "percent_on_the_guest": 50}, "lowest_empty_orbital": {"eV": 6.53, "percent_on_the_guest": 0}}}}}, "structure": {"host": {"relaxed_in": "r²SCAN", "relaxed_by": "our DFT code", "cell": {"a": 3.935, "c": 6.127}, "sites": [["La", "2d", "1/3", "2/3", 0.2462], ["O", "1a", 0, 0, 0], ["O", "2d", "1/3", "2/3", 0.6461]], "starting_structure": "a calculated one from the Materials Project"}, "defect_in_r²SCAN": {"supercell_vectors_Å": [[7.871, 0.0, -6.127], [-3.935, 6.816, -6.127], [3.935, 6.816, 6.127]], "the_16_nearest_atoms_from_the_guest_by_charge_Å": {"+1": [["O", -0.58, 0.31, 0.72], ["O", 1.25, -0.73, -1.23], ["La", -0.62, -2.16, -0.86], ["La", 1.59, 1.6, -0.88], ["La", 1.46, -0.89, 2.23], ["O", -0.5, 2.55, -1.48], ["O", -2.47, -0.83, -1.49], ["La", -2.52, 1.45, -0.86], ["O", 1.42, 1.39, 2.83], ["La", -0.51, 2.62, 2.21], ["O", -0.55, -1.96, 2.85], ["La", -2.57, -0.87, 2.23], ["O", 1.41, -3.16, 0.7], ["O", 3.46, 0.36, 0.67], ["O", -0.53, -2.03, -3.26], ["O", 1.5, 1.45, -3.27]], "-1": [["O", 0.03, -2.39, -0.92], ["O", 2.05, 1.22, -0.92], ["O", -2.08, 1.17, -0.92], ["O", 2.08, -1.17, 0.95], ["O", -2.06, -1.22, 0.95], ["O", -0.03, 2.39, 0.95], ["La", -0.03, 2.19, -1.47], ["La", 1.91, -1.08, -1.47], ["La", -1.89, -1.12, -1.47], ["La", 1.89, 1.12, 1.51], ["La", 0.02, -2.19, 1.51], ["La", -1.92, 1.08, 1.51], ["O", 0.0, 0.0, -2.98], ["O", 0.0, 0.0, 3.01], ["O", 0.01, 4.53, -0.88], ["O", 3.92, -2.28, -0.88]]}}}, "notes": {"on all the methods": ["Charges from +1 to −1 were calculated, in a supercell of 60 atoms whose images lie 10.0 Å apart. There, at one mean-value k-point, away from Γ, VASP relaxed 40 defect structures with PBEsol, and then, with r²SCAN, the best at each charge that the defect held. A relaxation stops, often at its first step in the second functional, once it is predicted to gain under 4 meV more in the first or 8 meV in the second (16 after its first step), and that gain is counted. One that runs out of steps may have up to 50 meV left. The size correction (after Kumagai and Oba) uses a static permittivity of 26 to 27 by axis. Of the structures in PBEsol, 24 began from random places, at charges of +1 and −1. Where PBEsol left other forms near the best there, the lowest few were relaxed in r²SCAN too. Last, three in PBEsol began from the best structure of a nearby charge. That stage found no clearly lower state that is counted. Since the first supercell's size can decide between close structures, one more of them, at a charge of +1, was relaxed in r²SCAN in a larger one too. No clearly lower state came of that.", "Much of the conduction-band bottom lies on La, whose 4f levels r²SCAN misplaces, so the defect's levels are less sure than usual.", "Only its likeliest places and some random ones were calculated, so a lower one may have been missed.", "Only the nearest neighbours are listed, so longer bonds may be left out.", "Every value leaves out spin–orbit coupling, which in r²SCAN hardly changes the host's gap.", "The host was relaxed with its symmetry kept. On a coarser k-mesh that both codes took, VASP's gap with the supercell's PAW files differs from our DFT code's in HSE06 by +0.012 eV (+0.2%), and in DD-RSH-CAM by +0.013 eV (+0.2%).", "DD-RSH-CAM's share of exact exchange comes from the electronic permittivity in r²SCAN, and wasn't made self-consistent. Fitted to the screening in the random-phase approximation on r²SCAN's bands, its inverse range is 1.44 Å⁻¹.", "The search can still miss a lower structure. In 91 settled defects of a random sample, twelve further random starting structures at each charge that they held lowered the least energy at some Fermi level by over 0.1 eV in 11, in r²SCAN's first supercell. The median of those falls was 0.4 eV (17% of the gap), and the largest 1.9 eV. Counting unstable charges too, 27 of 424 states fell by over 0.1 eV. This record's values include no such further random structures.", "To scale any error here, 0.1 eV is 1.9% of this crystal's gap in HSE06. The tests and other runs of ours that the methods' notes cite mostly used earlier builds of the programs."], "on r²SCAN": ["Aligned by the mean electrostatic potential, HSE06's valence-band top lies 0.69 eV below r²SCAN's, and its conduction-band bottom 0.35 eV above r²SCAN's, whose gap is 4.24 eV with the supercell's settings. Unless it is said below, a deep level stays put while those edges move, so its depth changes by that edge's shift.", "With r²SCAN, VASP also relaxed the states that are stable or nearly so in a larger supercell, of 120 atoms whose images lie 13.6 Å apart, and corrected them likewise. That changed their energies by +0.02 eV at +1 and −0.01 eV at −1. The results include those changes, while the structures are the first cell's. Any other charge takes the change of the nearest one that was repeated. Counting from the valence-band top, the first cell alone gave (+1/−1) unsettled at 3.23 eV.", "The level (+1/−1) is where those two charges cross, but the charge 0 may be stable between them, since the search for a trapped electron found, as its lowest, one that has at most a quarter of its orbital on any one atom, and whose depth this method can't give. The charge of −1 may not be stable at all, since the state at a charge of 0 may lie lower.", "At a charge of +1, it has 1 O at 0.98 Å. At a charge of −1, it has 8 O at 2.56 to 3.01 Å and 6 La at 2.64 to 2.67 Å.", "These further numbers aren't settled. A state at a charge of 0 isn't counted, since a carrier might trap itself more deeply. If it is counted, then by r²SCAN's own states, at +1, 0 and −1, the metastable (+1/0) lies 0.70 eV below the conduction-band bottom. At a charge of 0 the search for a trapped electron found one that is bound by 0.64 eV, but only 14% of it lies on its leading atom. The distortion that traps the electron costs 0.84 eV, so that its light would peak at 3.80 eV.", "H₂ is taken as no richer than at 1000 K and 1 bar, and all else is at 0 K. With the Fermi level less than 1.76 eV above the valence-band top, or less than 0.62 eV below the conduction-band bottom, its energy is below zero, so it would form until it had pushed the Fermi level back.", "HSE06 often makes so wide a gap too narrow, by a few tenths of an eV or, in the widest, by over 2 eV, so levels may lie further from one edge or both than is given, and one just inside the true gap may be missed. The edges' error also passes into the formation energies of charged states, and of those with a shallow or localised carrier.", "The chemical potentials rest on energies at 0 K in r²SCAN, by our DFT code, of the elements, the host and any competing phases, each relaxed within its symmetry and searched for lower magnetic states in small cells. Those phases were picked from lists of known and predicted crystals by earlier calculations and learned potentials' estimates, so one may have been missed. Unmeasured cells that seem to be only the host with a little of the guest weren't counted."], "on HSE06": ["Our DFT code then relaxed the perfect cell and three of the defect's structures in HSE06, on the same lattice. The perfect cell's atoms moved by up to 0.01 Å, which gained 0.01 eV, and the defect's structures were given the same moves beforehand. The valence-band top and the gap of 5.23 eV are HSE06's by our DFT code for the crystal's own cell, whose atoms were relaxed likewise, but on a k-mesh and with its symmetry kept. That narrowed the gap by 0.05 eV.", "At each structure's end our DFT code searched for a lower electronic state, with the net spin free. The atoms were held in that search, so it can miss a state that is lower only once they have moved. For the states that count it found none more than 0.03 eV lower.", "With r²SCAN, VASP also relaxed the states that are stable or nearly so in a larger supercell, of 120 atoms whose images lie 13.6 Å apart, and corrected them likewise. That changed their energies by +0.02 eV at +1 and −0.01 eV at −1. HSE06 wasn't run in that cell, and its energies at those charges are given the same changes. Any other charge takes the change of the nearest one that was repeated.", "As the Fermi level rises through the gap, the defect's charge seems to go from +1 to −1. (+1/−1) isn't settled: at a charge of 0, the search for a trapped electron found, as its lowest, one that has at most a quarter of its orbital on any one atom, and whose depth this method can't give. Whatever that state's energy, the charges +1 and −1 cross 3.32 eV above the valence-band top and 1.92 eV below the conduction-band bottom, so the donor level is at least that deep. The charge of −1 may not be stable at all, since the state at a charge of 0 may lie lower.", "Counting from the valence-band top, the study from r²SCAN's energies, in HSE06's gap of 5.28 eV on r²SCAN's structure, has (+1/−1) unsettled at 3.21 eV.", "At a charge of +1, it has 1 O at 0.97 Å. At a charge of −1, it has 8 O at 2.56 to 3.01 Å and 6 La at 2.65 Å.", "The defect's own relaxation in HSE06 gained 0.02 eV at +1 and 0.02 eV at −1.", "From H₂ gas at 1000 K and 1 bar, whatever else that would form, H⁺ costs −1.90 eV with the Fermi level at the valence-band top.", "These further numbers aren't settled. A state at a charge of 0 isn't counted, since a carrier is held only weakly or loosely, and a distortion that wasn't calculated might trap it. If it is counted, then by HSE06's own states, at +1, 0 and −1, the metastable (+1/0) lies 0.29 eV below the conduction-band bottom, and the uncounted state at a charge of 0 misses being stable by 1.63 eV.", "HSE06 often makes so wide a gap too narrow, by a few tenths of an eV or, in the widest, by over 2 eV, so levels may lie further from one edge or both than is given, and one just inside the true gap may be missed."], "on DD-RSH-CAM": ["Our DFT code then relaxed the perfect cell and three of the defect's structures in DD-RSH-CAM, on the same lattice. The perfect cell's atoms moved by up to 0.01 Å, which gained 0.03 eV, and the defect's structures were given the same moves beforehand. The valence-band top and the gap of 6.23 eV are DD-RSH-CAM's by our DFT code for the crystal's own cell, whose atoms were relaxed likewise, but on a k-mesh and with its symmetry kept. That narrowed the gap by 0.07 eV. DD-RSH-CAM's share of exact exchange falls from 100% at short range to 22% at long range, which is the inverse of the crystal's electronic permittivity, and is half way between at 0.3 Å.", "At each structure's end our DFT code searched for a lower electronic state, with the net spin free. The atoms were held in that search, so it can miss a state that is lower only once they have moved. For the states that count it found none more than 0.03 eV lower.", "With r²SCAN, VASP also relaxed the states that are stable or nearly so in a larger supercell, of 120 atoms whose images lie 13.6 Å apart, and corrected them likewise. That changed their energies by +0.02 eV at +1 and −0.01 eV at −1. DD-RSH-CAM wasn't run in that cell, and its energies at those charges are given the same changes. Any other charge takes the change of the nearest one that was repeated.", "As the Fermi level rises through the gap, the defect's charge seems to go from +1 to −1. (+1/−1) isn't settled: at a charge of 0, the search for a trapped electron found, as its lowest, one that has at most a quarter of its orbital on any one atom, and whose depth this method can't give. Whatever that state's energy, the charges +1 and −1 cross 4.08 eV above the valence-band top and 2.15 eV below the conduction-band bottom, so the donor level is at least that deep. The charge of −1 may not be stable at all, since the state at a charge of 0 may lie lower.", "Counting from the valence-band top, the study from r²SCAN's energies, in HSE06's gap of 5.3 eV, has (+1/−1) unsettled at 3.21 eV.", "At a charge of +1, it has 1 O at 0.96 Å. At a charge of −1, it has 8 O at 2.55 to 3.01 Å and 6 La at 2.65 Å.", "The defect's own relaxation in DD-RSH-CAM gained 0.03 eV at +1 and 0.02 eV at −1.", "From H₂ gas at 1000 K and 1 bar, whatever else that would form, H⁺ costs −2.78 eV with the Fermi level at the valence-band top.", "These further numbers aren't settled. A state at a charge of 0 isn't counted, since a carrier is held only weakly or loosely, and a distortion that wasn't calculated might trap it. If it is counted, then by DD-RSH-CAM's own states, at +1, 0 and −1, the metastable (+1/0) lies 0.38 eV below the conduction-band bottom, and the uncounted state at a charge of 0 misses being stable by 1.78 eV.", "In our tests on oxides of Zn, Cd or main-group metals, DD-RSH-CAM's gap was usually wider than the measured one, in nine of them by 0.7 eV on average. So this gap may be too wide, and levels may lie nearer one edge or both than is given."]}, "run_times": ["HSE06 single point, with a search for lower states, in our DFT code (60 atoms): 14 s on one H200.", "HSE06 relaxation, with a search for lower states, in our DFT code, 4 runs (60 to 61 atoms): 13 to 18 s each on one H200.", "HSE06 band edges of the host in our DFT code (5 atoms): 12 s on 16 vCPUs (AMD EPYC).", "HSE06 relaxation of the host's own cell in our DFT code (5 atoms): 23 s on 8 vCPUs (AMD EPYC).", "HSE06 band edges of the host in our DFT code (5 atoms): 26 s on 8 vCPUs (AMD EPYC).", "DD-RSH-CAM single point, with a search for lower states, in our DFT code (60 atoms): 18 s on one H200.", "DD-RSH-CAM relaxation, with a search for lower states, in our DFT code, 4 runs (60 to 61 atoms): 15 to 26 s each on one H200.", "DD-RSH-CAM band edges of the host in our DFT code (5 atoms): 14 s on 16 vCPUs (AMD EPYC).", "DD-RSH-CAM relaxation of the host's own cell in our DFT code (5 atoms): 40 s on 8 vCPUs (Intel Xeon).", "DD-RSH-CAM band edges of the host in our DFT code (5 atoms): 98 s on 8 vCPUs (Intel Xeon).", "HSE06 single point of a reference in our DFT code (2 atoms): 5 s on 8 vCPUs (AMD EPYC).", "DD-RSH-CAM single point of a reference in our DFT code (2 atoms): 8 s on 8 vCPUs (AMD EPYC).", "r²SCAN single point, with a search for lower states, in our DFT code, 3 runs (60 to 61 atoms): 53 to 95 s each on 8 vCPUs (AMD EPYC, Intel Xeon).", "r²SCAN single point of a reference in our DFT code (2 atoms): 4 s on 8 vCPUs (AMD EPYC)."]}